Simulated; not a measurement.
{"formula": "Ag5Au4Ga", "space_group": "P-1", "property": "electric field gradients and quadrupole couplings", "method": {"name": "r²SCAN", "program": "dft", "known_error": "These runs use's own PAW data, which differ from the ground state's."}, "notes": ["The gradients are for atoms at rest. Vzz is the tensor's principal value of largest size. A coupling is the size of eQVzz/h, for the isotope's tabulated quadrupole moment Q (Stone, IAEA, INDC(NDS)-0833, 2021). A site's number counts its element's sites in the structure's order.", "Spin–orbit coupling is left out, which can move the gradients at and beside Au. In our tests it moved some heavy elements' by next to nothing, and Bi's in Bi₂Se₃ by over half."], "caution": "Some of these results are doubtful; see the notes after them.", "values": {"sites": {"Ag1": {"Vzz_1e21_V_per_m2": 3.79, "asymmetry": 0.5}, "Ag2": {"Vzz_1e21_V_per_m2": -2.09, "asymmetry": 0.74}, "Ag3": {"Vzz_1e21_V_per_m2": -2.18, "asymmetry": 0.46}, "Au1": {"Vzz_1e21_V_per_m2": 3.72, "asymmetry": 0.87, "Vzz_axis": "at 26° to its shortest bond (to Ga)", "isotope": "197Au", "quadrupole_coupling_size_MHz": 49.1, "highest_NQR_line_MHz": 27.5}, "Au2": {"Vzz_1e21_V_per_m2": 5.73, "asymmetry": 0.38, "Vzz_axis": "at 35° to its shortest bond (to Ga)", "isotope": "197Au", "quadrupole_coupling_size_MHz": 75.8, "highest_NQR_line_MHz": 38.8}, "Ga": {"Vzz_1e21_V_per_m2": 2.43, "asymmetry": 0.52, "isotope": "69Ga", "quadrupole_coupling_size_MHz": 10.1, "highest_NQR_line_MHz": 5.26}}}, "structure": {"cell": {"a": 4.983, "b": 5.802, "c": 6.465, "alpha": 76.48, "beta": 75.45, "gamma": 75.61}, "sites": [["Ag", "1a", 0, 0, 0], ["Ag", "2i", 0.2071, 0.2955, 0.6028], ["Ag", "2i", 0.3961, 0.0963, 0.2029], ["Au", "2i", 0.1951, 0.7908, 0.6091], ["Au", "2i", 0.3874, 0.6006, 0.1961], ["Ga", "1c", 0, 0.5, 0]], "relaxed_in": "r²SCAN", "starting_structure": "a calculated one from the Alexandria database"}, "ground_state": {"method": "r²SCAN", "program": "dft", "energy_above_hull_meV_per_atom": 32, "magnetic_order": "none"}, "notes_on_the_results": {"notes": ["By Löwdin's projections in the DFT code, Au1's d orbitals hold 9.77 electrons, and dxy + dx²−y² − (dxz + dyz)/2 − dz² is +0.02, with z along the axis of Vzz; Au2's d orbitals hold 9.76 electrons, and dxy + dx²−y² − (dxz + dyz)/2 − dz² is +0.02, with z along the axis of Vzz. These counts move charge from anions to cations, so they compare only between sites with like neighbours, and to about 0.03 electron. A positive imbalance makes Vzz more positive, but uneven p orbitals, which aren't counted, often outweigh it.", "The gradient at Au1 and Au2 is less sure than the known error says. Those of linear gold(I) were 11 to 38% too small, and those of square-planar gold(III) up to 1.9 mm/s off, most of all where the measured one is near zero.", "At Ag1, Ag2, Ag3 and Ga, a coarser mesh of k-points may change the gradient by up to a quarter, or by 0.04 × 10²¹ V/m² where it is small.", "Where the asymmetry is near 1, Vzz's sign and axis say little."]}, "run_times": {"this_property": ["r²SCAN single point with electric field gradients (10 atoms, 2,431 k-points): 2.9 min on 16 vCPUs (Intel Xeon).", "r²SCAN single point with electric field gradients on a coarser k-mesh as a check (10 atoms, 1,170 k-points): 54 s on 16 vCPUs (Intel Xeon).", "r²SCAN single point (10 atoms, 560 k-points): 37 s on 16 vCPUs (AMD EPYC).", "Together these used 70 vCPU-minutes."]}}